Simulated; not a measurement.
{"formula": "HfFeSi", "space_group": "P-62m", "property": "magnetic ground state among collinear orders", "method": {"name": "r²SCAN", "program": "dft", "known_error": "On metals of V to Ni other than oxides and halides in our tests, it told rightly whether a magnet has a net moment or is an antiferromagnet in 82 of 96, made strong magnets' net moments 14% too large on average, and gave moments to 13 of 22 that have no magnetic order. Its competing phases and elements may have used any of our builds. Put on one zero, their energies agreed within 0.13 meV per atom in nine of ten, but about one magnetic run in fifty ended in another state."}, "notes": ["The moments are spins alone, and a site's is that within a sphere whose radius is about 0.4 of its atom's shortest bond.", "The values with spin–orbit coupling rest on a further run, with no atom moved and the spins started along c. All the others leave it out.", "r²SCAN puts the magnetic metals Cr, Fe and Co too low in energy beside many of their compounds, so one that has been made can seem unstable, most of all where that element is among its competing phases.", "Plain r²SCAN's moments in the antiferromagnetic metals that we tested were about right where the measured ones are large, but 1 to 2 μB too high where those are about 2 μB or less. Plain r²SCAN also gives moments, small or large, to many metals that have no magnetic order."], "caution": "Some of these results are doubtful; see the notes after them.", "values": {"magnetic_order": "antiferromagnetic", "kind_of_order_is_decided_in_this_method": true, "net_moment_μB_per_formula_unit": 0.0, "site_moments_μB": {"Fe": [2.08, -2.08, 1.99, -1.99]}, "with_spin_orbit": {"sizes_of_spin_moments_μB": {"Fe": 2.05}}, "without_it_on_the_same_k_points": {"sizes_of_spin_moments_μB": {"Fe": 2.05}}, "list_of_orders": [{"order": "the ground state's order (spins opposed in 2/3 of the Fe–Fe pairs at 2.84 Å, none at 3.60 Å, 2/3 at 4.36 Å and 2/3 at 6.58 Å)", "energy_meV_per_magnetic_atom": -122}, {"order": "spins opposed in 2/3 of the Fe–Fe pairs at 2.84 Å, none at 3.60 Å, 2/3 at 4.36 Å and none at 6.58 Å", "energy_meV_per_magnetic_atom": -110}, {"order": "spins opposed in 2/3 of the Fe–Fe pairs at 2.84 Å, none at 3.60 Å, 1/3 at 4.36 Å and 2/3 at 6.58 Å", "energy_meV_per_magnetic_atom": -97}, {"order": "spins opposed in none of the Fe–Fe pairs at 2.84 Å, none at 3.60 Å, 2/3 at 4.36 Å and 2/3 at 6.58 Å", "energy_meV_per_magnetic_atom": -61}, {"order": "parallel spins", "energy_meV_per_magnetic_atom": 0}]}, "structure": {"cell": {"a": 6.575, "c": 3.556}, "sites": [["Hf", "3f", 0.41, 0, 0], ["Fe", "3g", 0.7528, 0, 0.5], ["Si", "1a", 0, 0, 0], ["Si", "2d", "1/3", "2/3", 0.5]], "relaxed_in": "r²SCAN", "starting_structure": "a calculated one from the Alexandria database"}, "ground_state": {"method": "r²SCAN", "program": "dft", "energy_above_hull_meV_per_atom": 16}, "notes_on_the_results": {"notes": ["By their coarse meshes of k-points, the list's energies can be several meV off.", "The crystal lies 16 meV per atom above another structure of this formula, one from our own calculations in space group Pnma.", "Spins are opposed in 2/3 of the Fe–Fe pairs at 2.82 Å and in none at 3.56 Å. The spins form alternating (100) layers, 1.4 to 2.9 Å apart.", "This is the lowest state found from 15 collinear starts. The list's distances and energies, per Fe, are from rougher runs with fewer k-points, on the structure to which parallel spins first relaxed. With the two compared states relaxed and with the full k-points, this state lies 119 meV per Fe below parallel spins. The list leaves out further states, from −51 up.", "Parallel spins gain 9.0 meV per Fe by a distortion that changes the crystal's symmetry, to which an opposed order led, and the comparison allows for that.", "In its magnetic order, a distortion shifts atoms by up to 0.01 Å, which is averaged out in the structure that is given."]}}